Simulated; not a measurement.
{"formula": "Sr3CuIrO6", "space_group": "C2/c", "property": "infrared spectrum", "method": {"name": "r²SCAN, from the harmonic vibrations at Γ and the Born charges, with those charges from Berry phases, and with the electronic permittivity in HSE06", "program": "dft", "known_error": "In our tests of r²SCAN on 200 measured infrared and Raman lines of 41 crystals, half of the frequencies were within 1.6% and nine in ten within 7%, soft ones worst, but no intensity was compared with a measurement; none of those tests was on a magnet."}, "notes": ["In our tests HSE06's electronic permittivity was 5% below the measured one in MnO, and 7 to 25% below PBEsol+U's in four oxides.", "By symmetry, the optical modes are 14Ag + 16Bg, seen in Raman spectra alone; and 16Au + 17Bu, seen in infrared spectra alone.", "Only a few kinds of bond are examined in naming a mode's motion, so it may also stretch others.", "The magnetic order has less symmetry than the atoms, and the modes are averaged over its domains, so any splitting that it causes is left out.", "The lines are at their harmonic, transverse frequencies. Stability away from Γ wasn't calculated. Intensities are areas, averaged over directions and for a mole of the formula as it's written. A relative one has the largest as 100, and is null where symmetry forbids the line. Brackets give the direction of the field that is absorbed. Only the main shares of the kinetic energy are given.", "The values leave out spin–orbit coupling.", "The remaining notes are on the crystal's structure and ground state.", "The magnetic orders were compared without spin–orbit coupling, which is strong on Ir, and can change which is lowest.", "r²SCAN can choose the wrong magnetic order, or give one to a crystal that really has none."], "caution": "Some of these results are doubtful; see the notes after them.", "structure": {"cell": {"a": 9.299, "b": 9.75, "c": 6.697, "beta": 91.29}, "sites": [["Sr", "4e", 0, 0.1033, 0.25], ["Sr", "8f", 0.1858, 0.4239, 0.3762], ["Cu", "4e", 0, 0.6875, 0.25], ["Ir", "4c", 0.25, 0.25, 0], ["O", "8f", 0.057, 0.3412, 0.0353], ["O", "8f", 0.1463, 0.0757, 0.9298], ["O", "8f", 0.2109, 0.3178, 0.7159]], "relaxed_in": "r²SCAN", "starting_structure": "a measured one from the Crystallography Open Database"}, "values": {"infrared_active_lines": 33, "strongest_line_cm-1": 493, "its_intensity_km_per_mol": 826, "total_intensity_km_per_mol": 6479, "highest_polar_longitudinal_frequency_cm-1": 631, "lines": [{"frequency_cm-1": 103, "symmetry": "Bg", "relative_intensity": null, "raman_active": true, "kinetic_energy": "Sr 69%, Cu 20%"}, {"frequency_cm-1": 105, "symmetry": "Bu (⊥ b)", "relative_intensity": 4, "raman_active": false, "kinetic_energy": "Sr 76%"}, {"frequency_cm-1": 105, "symmetry": "Au (∥ b)", "relative_intensity": 0, "raman_active": false, "kinetic_energy": "Sr 76%"}, {"frequency_cm-1": 112, "symmetry": "Bu (⊥ b)", "relative_intensity": 2, "raman_active": false, "kinetic_energy": "Sr 49%, Ir 40%"}, {"frequency_cm-1": 114, "symmetry": "Ag", "relative_intensity": null, "raman_active": true, "kinetic_energy": "Sr 97%"}, {"frequency_cm-1": 116, "symmetry": "Ag", "relative_intensity": null, "raman_active": true, "kinetic_energy": "Cu 60%, Sr 37%"}, {"frequency_cm-1": 119, "symmetry": "Bg", "relative_intensity": null, "raman_active": true, "kinetic_energy": "Sr 71%, Cu 19%"}, {"frequency_cm-1": 119, "symmetry": "Bu (⊥ b)", "relative_intensity": 1, "raman_active": false, "kinetic_energy": "Sr 59%, Ir 33%"}, {"frequency_cm-1": 126, "symmetry": "Au (∥ b)", "relative_intensity": 0, "raman_active": false, "kinetic_energy": "Ir 63%, Sr 19%"}, {"frequency_cm-1": 130, "symmetry": "Ag", "relative_intensity": null, "raman_active": true, "kinetic_energy": "Sr 93%"}, {"frequency_cm-1": 132, "symmetry": "Bg", "relative_intensity": null, "raman_active": true, "kinetic_energy": "Sr 61%, Cu 21%, O 19%"}, {"frequency_cm-1": 135, "symmetry": "Au (∥ b)", "relative_intensity": 0, "raman_active": false, "kinetic_energy": "Ir 39%, Sr 35%, Cu 19%"}, {"frequency_cm-1": 137, "symmetry": "Bu (⊥ b)", "relative_intensity": 8, "raman_active": false, "kinetic_energy": "Sr 76%"}, {"frequency_cm-1": 144, "symmetry": "Bg", "relative_intensity": null, "raman_active": true, "kinetic_energy": "Sr 85%"}, {"frequency_cm-1": 149, "symmetry": "Au (∥ b)", "relative_intensity": 36, "raman_active": false, "kinetic_energy": "Sr 62%, Ir 24%"}, {"frequency_cm-1": 152, "symmetry": "Ag", "relative_intensity": null, "raman_active": true, "kinetic_energy": "Sr 71%, Cu 20%"}, {"frequency_cm-1": 160, "symmetry": "Au (∥ b)", "relative_intensity": 0, "raman_active": false, "kinetic_energy": "Cu 39%, Sr 29%, Ir 26%"}, {"frequency_cm-1": 170, "symmetry": "Bu (⊥ b)", "relative_intensity": 10, "raman_active": false, "kinetic_energy": "Sr 44%, Cu 39%"}, {"frequency_cm-1": 172, "symmetry": "Bg", "relative_intensity": null, "raman_active": true, "kinetic_energy": "Sr 82%, O 16%"}, {"frequency_cm-1": 174, "symmetry": "Bu (⊥ b)", "relative_intensity": 36, "raman_active": false, "kinetic_energy": "Sr 51%, Ir 43%"}, {"frequency_cm-1": 177, "symmetry": "Bg", "relative_intensity": null, "raman_active": true, "kinetic_energy": "Sr 86%"}, {"frequency_cm-1": 182, "symmetry": "Ag", "relative_intensity": null, "raman_active": true, "kinetic_energy": "Sr 79%"}, {"frequency_cm-1": 186, "symmetry": "Bg", "relative_intensity": null, "raman_active": true, "kinetic_energy": "Cu 41%, O 36%, Sr 23%"}, {"frequency_cm-1": 188, "symmetry": "Au (∥ b)", "relative_intensity": 2, "raman_active": false, "kinetic_energy": "Sr 67%, Ir 25%"}, {"frequency_cm-1": 195, "symmetry": "Bu (⊥ b)", "relative_intensity": 1, "raman_active": false, "kinetic_energy": "Sr 50%, Cu 29%"}, {"frequency_cm-1": 199, "symmetry": "Au (∥ b)", "relative_intensity": 10, "raman_active": false, "kinetic_energy": "Sr 64%, Ir 28%"}, {"frequency_cm-1": 211, "symmetry": "Bg", "relative_intensity": null, "raman_active": true, "kinetic_energy": "O 85%"}, {"frequency_cm-1": 221, "symmetry": "Ag", "relative_intensity": null, "raman_active": true, "kinetic_energy": "O 94%"}, {"frequency_cm-1": 237, "symmetry": "Ag", "relative_intensity": null, "raman_active": true, "kinetic_energy": "O 83%"}, {"frequency_cm-1": 256, "symmetry": "Bu (⊥ b)", "relative_intensity": 10, "raman_active": false, "kinetic_energy": "O 50%, Cu 35%"}, {"frequency_cm-1": 265, "symmetry": "Bg", "relative_intensity": null, "raman_active": true, "kinetic_energy": "O 63%, Cu 29%"}, {"frequency_cm-1": 274, "symmetry": "Bu (⊥ b)", "relative_intensity": 6, "raman_active": false, "kinetic_energy": "O 63%, Cu 25%"}, {"frequency_cm-1": 283, "symmetry": "Ag", "relative_intensity": null, "raman_active": true, "kinetic_energy": "O 100%", "motion": "stretches Cu–O"}, {"frequency_cm-1": 286, "symmetry": "Au (∥ b)", "relative_intensity": 0, "raman_active": false, "kinetic_energy": "O 96%"}, {"frequency_cm-1": 320, "symmetry": "Bu (⊥ b)", "relative_intensity": 34, "raman_active": false, "kinetic_energy": "O 91%"}, {"frequency_cm-1": 325, "symmetry": "Bg", "relative_intensity": null, "raman_active": true, "kinetic_energy": "O 85%"}, {"frequency_cm-1": 329, "symmetry": "Au (∥ b)", "relative_intensity": 57, "raman_active": false, "kinetic_energy": "O 88%"}, {"frequency_cm-1": 336, "symmetry": "Ag", "relative_intensity": null, "raman_active": true, "kinetic_energy": "O 98%"}, {"frequency_cm-1": 348, "symmetry": "Bu (⊥ b)", "relative_intensity": 12, "raman_active": false, "kinetic_energy": "O 82%"}, {"frequency_cm-1": 348, "symmetry": "Au (∥ b)", "relative_intensity": 3, "raman_active": false, "kinetic_energy": "O 98%", "motion": "stretches Cu–O"}, {"frequency_cm-1": 354, "symmetry": "Bg", "relative_intensity": null, "raman_active": true, "kinetic_energy": "O 93%"}, {"frequency_cm-1": 366, "symmetry": "Au (∥ b)", "relative_intensity": 1, "raman_active": false, "kinetic_energy": "O 92%"}, {"frequency_cm-1": 375, "symmetry": "Bg", "relative_intensity": null, "raman_active": true, "kinetic_energy": "O 91%", "motion": "stretches Cu–O"}, {"frequency_cm-1": 377, "symmetry": "Bu (⊥ b)", "relative_intensity": 30, "raman_active": false, "kinetic_energy": "O 89%"}, {"frequency_cm-1": 381, "symmetry": "Ag", "relative_intensity": null, "raman_active": true, "kinetic_energy": "O 97%"}, {"frequency_cm-1": 391, "symmetry": "Au (∥ b)", "relative_intensity": 16, "raman_active": false, "kinetic_energy": "O 95%"}, {"frequency_cm-1": 407, "symmetry": "Bu (⊥ b)", "relative_intensity": 55, "raman_active": false, "kinetic_energy": "O 83%", "motion": "stretches Cu–O"}, {"frequency_cm-1": 432, "symmetry": "Bg", "relative_intensity": null, "raman_active": true, "kinetic_energy": "O 79%, Cu 21%", "motion": "stretches Cu–O"}, {"frequency_cm-1": 442, "symmetry": "Ag", "relative_intensity": null, "raman_active": true, "kinetic_energy": "O 100%", "motion": "stretches Ir–O"}, {"frequency_cm-1": 456, "symmetry": "Bu (⊥ b)", "relative_intensity": 94, "raman_active": false, "kinetic_energy": "O 85%", "motion": "stretches Cu–O"}, {"frequency_cm-1": 457, "symmetry": "Ag", "relative_intensity": null, "raman_active": true, "kinetic_energy": "O 100%"}, {"frequency_cm-1": 483, "symmetry": "Au (∥ b)", "relative_intensity": 19, "raman_active": false, "kinetic_energy": "O 93%"}, {"frequency_cm-1": 493, "symmetry": "Bu (⊥ b)", "relative_intensity": 100, "raman_active": false, "kinetic_energy": "O 88%", "motion": "stretches Ir–O"}, {"frequency_cm-1": 493, "symmetry": "Au (∥ b)", "relative_intensity": 36, "raman_active": false, "kinetic_energy": "O 92%", "motion": "stretches Ir–O"}, {"frequency_cm-1": 518, "symmetry": "Bu (⊥ b)", "relative_intensity": 38, "raman_active": false, "kinetic_energy": "O 92%", "motion": "stretches Ir–O"}, {"frequency_cm-1": 520, "symmetry": "Bg", "relative_intensity": null, "raman_active": true, "kinetic_energy": "O 97%", "motion": "stretches Ir–O"}, {"frequency_cm-1": 524, "symmetry": "Au (∥ b)", "relative_intensity": 65, "raman_active": false, "kinetic_energy": "O 91%", "motion": "stretches Ir–O"}, {"frequency_cm-1": 550, "symmetry": "Bu (⊥ b)", "relative_intensity": 70, "raman_active": false, "kinetic_energy": "O 91%", "motion": "stretches Ir–O"}, {"frequency_cm-1": 550, "symmetry": "Au (∥ b)", "relative_intensity": 23, "raman_active": false, "kinetic_energy": "O 93%", "motion": "stretches Ir–O"}, {"frequency_cm-1": 563, "symmetry": "Bg", "relative_intensity": null, "raman_active": true, "kinetic_energy": "O 100%", "motion": "stretches Ir–O"}, {"frequency_cm-1": 573, "symmetry": "Ag", "relative_intensity": null, "raman_active": true, "kinetic_energy": "O 100%", "motion": "stretches Ir–O"}, {"frequency_cm-1": 599, "symmetry": "Bg", "relative_intensity": null, "raman_active": true, "kinetic_energy": "O 100%", "motion": "stretches Ir–O"}, {"frequency_cm-1": 630, "symmetry": "Ag", "relative_intensity": null, "raman_active": true, "kinetic_energy": "O 100%", "motion": "stretches Ir–O"}]}, "ground_state": {"method": "r²SCAN", "program": "dft", "energy_above_hull_meV_per_atom": 0, "magnetic_order": "antiferromagnetic"}, "notes_on_the_results": {"notes": ["The second strongest line, at 456 cm⁻¹, is 94% as strong as the strongest, so a small error could make them change places.", "The Born charges, as means over directions and each element's atoms, are 2.68 for Sr, 1.47 for Cu, 3.08 for Ir and −2.10 for O. A line's dipole needn't follow from the mean Born charges, since their principal values run from 2.07 to 3.27 for Sr, from 0.42 to 2.70 for Cu, from 1.67 to 3.92 for Ir and from −3.48 to −1.28 for O.", "The remaining notes are on the crystal's structure and ground state.", "Without a U, the gap in r²SCAN of a compound with moments on an open d shell can be several times too narrow."]}, "run_times": {"this_property": ["r²SCAN finite-difference Γ-point phonons with their ground state (22 atoms, 128 k-points, spin-polarised): 2.8 h on 16 vCPUs (AMD EPYC).", "r²SCAN single point with Berry-phase polarisation, 67 runs (22 atoms, 6×6×6 k-mesh, spin-polarised): 5.8 to 12 min each on 16 vCPUs (AMD EPYC), summing to 8.7 h.", "HSE06 single point (22 atoms, 30 k-points, spin-polarised): 2.2 min on 16 vCPUs (AMD EPYC).", "HSE06 DFPT permittivity and Born charges with their ground state (22 atoms, 30 k-points, spin-polarised): 79 min on 32 vCPUs (AMD EPYC).", "Together these used 228 vCPU-hours."]}}